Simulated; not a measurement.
{"formula": "ScN", "space_group": "Fm-3m", "property": "phonon-limited carrier mobility", "of": {"carriers": "holes"}, "method": {"name": "An attempt at the Boltzmann equation with all phonons and electron–phonon matrix elements in PBEsol at the structure given", "program": "ABINIT 10.8.3"}, "caution": "Some of these results are doubtful; see the notes after them.", "structure": {"cell": {"a": 4.498}, "sites": [["Sc", "4a", 0, 0, 0], ["N", "4b", 0.5, 0.5, 0.5]], "relaxed_in": "r²SCAN", "starting_structure": "a measured one from the Crystallography Open Database"}, "values": {"drift_mobility_300K_cm2_per_V_s": null}, "ground_state": {"method": "r²SCAN", "program": "our DFT code", "energy_above_hull_meV_per_atom": 0, "magnetic_order": "none"}, "notes_on_the_results": {"notes": ["No value is given, since we calculate the scattering in PBEsol, in which this crystal's valence and conduction bands overlap or lie under 0.1 eV apart, or else meet once spin–orbit coupling is added.", "The remaining notes are on the crystal's structure and ground state.", "In r²SCAN, a gap as narrow as this crystal's is often half the real one, or less."], "on_the_method": {"known_error": "It leaves out defects, dopants, polarons and two-phonon scattering, and our tests, in which ten mobilities came out 0.7 to 3.2 times those measured, had no run that failed a check, as this one did."}}, "run_times": {"this_property": ["ABINIT, PBEsol search for band valleys with its ground state (2 atoms): 28 s on 32 vCPUs (Intel Xeon)."]}}